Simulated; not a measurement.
{"material": "amorphous Pr₂Si₂O₇ on GaP", "family": "amorphous insulators on silicon, germanium and other cubic channels", "design": {"channel": "GaP", "host": "Pr", "guest": "Si", "share": 0.5, "nitrogen": 0}, "what": "one periodic stack of amorphous Pr₂Si₂O₇ and GaP(001), with two interfaces", "formula": "Ga48Pr22O89P40Si22", "method": "A stack is periodic, with two abrupt interfaces on GaP(001), and has no native oxide, interlayer, hydrogen or fixed charge. Both of the channel's faces end in Ga. The insulator has just enough extra anions to take the electrons of the faces' cut bonds. The insulator was melted and quenched between the faces by the learned potential PET-MAD, with every mass set to 25 u, under restraints that keep the channel whole, its back bonds free of anions, the anions apart and the film unpolarised. Then r²SCAN relaxed it for up to about eight steps at one k-point, with the channel's inner planes held, and lined up the two sides by the potentials at their atoms. The insulator's edges are medians over 6 cells of the glass alone, which PET-MAD quenched and r²SCAN relaxed. They are from PBE0 with 1/ε∞ of exact exchange, in one snapshot of PET-MAD's zero-point and 300 K vibrations. The channel's edges are HSE06's at r²SCAN's lattice, with the valence edge raised as spin–orbit coupling raises r²SCAN's. The code is our DFT code, but for the channel's lattice and spin–orbit shift and the glass's ε∞, which are VASP's.", "check_against_measurements": {"summary": "This method failed its check, against internal photoemission from one group on 12 channels and photoemission from seven groups on silicon. Between channels, a change in the insulator's conduction edge over the channel's valence edge was 0.68 eV off (root mean square), where 0.5 was allowed and predicting no change gives 0.70. A change of insulator was 0.69 eV off for electrons, against 0.64, and 0.87 for holes, against 0.92. Without silica, both were about twice as far off as predicting no change. Against internal photoemission, the conduction edges of insulators other than silica lay 0.5 eV too low on silicon, on average, and 0.5 eV too high on germanium. Barriers for holes were 0.7 eV too high on average, and Al₂O₃'s and HfO₂'s on silicon 0.9 to 2.3 eV too high. Nine of the alloy channels weren't compared, SiGe among them. The channel's gap, which the barrier for electrons subtracts, is unchecked, as are the density, the permittivity and the bonds.", "properties": {}}, "known_limit": "Where our DFT code holds a lanthanide's 4f shell in the core, it uses pslibrary's PAW files with an added f projector. That projector was set by agreement with VASP, so a repeat in VASP isn't wholly independent.", "caveats": ["The potential feels no long-range field, and it sets where the ions near the interface end up, and so the interface's dipole. Melting eight pairs again in r²SCAN moved their mean barriers by up to 0.7 eV, and the standard errors leave that out.", "A stack has a gap if r²SCAN gives it over 0.3 eV at its one k-point. The others are averaged in, and the mean is unsound if they are the majority.", "The learned potential treated Pr as La. DFT has Pr with its 4f shell in the core, so the edges leave out any 4f levels.", "By our own rule, a cell is partly crystallised if its cations' strongest Bragg peak is over half a perfect crystal's. Glassy ones have 0.15 to 0.4 of it, and some lie between.", "The hybrid's gaps of these glasses can miss those of real films by about 2 eV either way. Silica's is 9.9 eV against a measured 8.9 (Afanas'ev and Stesmans, 2000)."], "this_stack": {"electron_barrier_ev": 2.323, "hole_barrier_ev": 2.204, "r2scan_gap_at_one_k_point_ev": 2.17}, "mean_of_all_stacks": {"electron_barrier_ev": 2.136, "hole_barrier_ev": 2.391, "percent_with_a_gap": 100.0}, "partly_crystallised": false, "strongest_bragg_peak_of_the_cations": 0.293, "mean_atom_of_the_channel_faces": {"bonds_to_insulator_anions": 1.938, "bonds_to_insulator_cations": 0.125, "bonds_along_the_face": 0.0, "share_with_under_four_bonds": 0.125}, "largest_force_left_ev_angstrom": 0.114, "quench_ps": 14.1, "structure_from_learned_potential": {"lattice_angstrom": [[10.9, 0.0, 0.0], [0.0, 10.9, 0.0], [0.0, 0.0, 32.092]], "sites_fractional": [["Ga", 0.032, 0.0283, 0.4269], ["Ga", 0.2671, 0.2489, 0.4187], ["Ga", 0.0099, 0.4982, 0.4253], ["Ga", 0.2967, 0.7898, 0.4269], ["Ga", 0.5076, 0.0111, 0.4179], ["Ga", 0.7222, 0.2237, 0.4254], ["Ga", 0.4758, 0.4613, 0.4299], ["Ga", 0.7313, 0.743, 0.4237], ["P", 0.1295, 0.3749, 0.3818], ["P", 0.3789, 0.1231, 0.3752], ["P", 0.1317, 0.876, 0.3865], ["P", 0.3822, 0.6236, 0.388], ["P", 0.6223, 0.3709, 0.3831], ["P", 0.8791, 0.1265, 0.3865], ["P", 0.6307, 0.8772, 0.3797], ["P", 0.871, 0.6215, 0.3858], ["Ga", 0.0011, 0.2524, 0.3401], ["Ga", 0.2469, 0.9974, 0.3386], ["Ga", 0.0001, 0.7501, 0.3423], ["Ga", 0.2534, 0.5051, 0.341], ["Ga", 0.5031, 0.2529, 0.3375], ["Ga", 0.7573, 0.003, 0.3393], ["Ga", 0.5006, 0.7462, 0.3402], ["Ga", 0.7472, 0.4981, 0.3407], ["P", 0.125, 0.125, 0.2972], ["P", 0.375, 0.375, 0.2972], ["P", 0.125, 0.625, 0.2972], ["P", 0.375, 0.875, 0.2972], ["P", 0.625, 0.125, 0.2972], ["P", 0.875, 0.375, 0.2972], ["P", 0.625, 0.625, 0.2972], ["P", 0.875, 0.875, 0.2972], ["Ga", 0.0, 0.0, 0.2547], ["Ga", 0.25, 0.25, 0.2547], ["Ga", 0.0, 0.5, 0.2547], ["Ga", 0.25, 0.75, 0.2547], ["Ga", 0.5, 0.0, 0.2547], ["Ga", 0.75, 0.25, 0.2547], ["Ga", 0.5, 0.5, 0.2547], ["Ga", 0.75, 0.75, 0.2547], ["P", 0.125, 0.375, 0.2123], ["P", 0.375, 0.125, 0.2123], ["P", 0.125, 0.875, 0.2123], ["P", 0.375, 0.625, 0.2123], ["P", 0.625, 0.375, 0.2123], ["P", 0.875, 0.125, 0.2123], ["P", 0.625, 0.875, 0.2123], ["P", 0.875, 0.625, 0.2123], ["Ga", 0.0, 0.25, 0.1698], ["Ga", 0.25, 0.0, 0.1698], ["Ga", 0.0, 0.75, 0.1698], ["Ga", 0.25, 0.5, 0.1698], ["Ga", 0.5, 0.25, 0.1698], ["Ga", 0.75, 0.0, 0.1698], ["Ga", 0.5, 0.75, 0.1698], ["Ga", 0.75, 0.5, 0.1698], ["P", 0.125, 0.125, 0.1274], ["P", 0.375, 0.375, 0.1274], ["P", 0.125, 0.625, 0.1274], ["P", 0.375, 0.875, 0.1274], ["P", 0.625, 0.125, 0.1274], ["P", 0.875, 0.375, 0.1274], ["P", 0.625, 0.625, 0.1274], ["P", 0.875, 0.875, 0.1274], ["Ga", 0.01, 0.9928, 0.0861], ["Ga", 0.2588, 0.2428, 0.0837], ["Ga", 0.0025, 0.4945, 0.0866], ["Ga", 0.2574, 0.7495, 0.0846], ["Ga", 0.4991, 0.9976, 0.0834], ["Ga", 0.7546, 0.2472, 0.085], ["Ga", 0.5071, 0.494, 0.0841], ["Ga", 0.7543, 0.7414, 0.0836], ["P", 0.1262, 0.372, 0.0441], ["P", 0.3709, 0.1125, 0.0385], ["P", 0.1446, 0.8835, 0.0419], ["P", 0.3814, 0.6193, 0.04], ["P", 0.6347, 0.3726, 0.0401], ["P", 0.8892, 0.1209, 0.0465], ["P", 0.6346, 0.8706, 0.0399], ["P", 0.8768, 0.6042, 0.0411], ["Ga", 0.007, 0.2437, 0.0007], ["Ga", 0.2091, 0.0278, 0.9827], ["Ga", 0.0173, 0.7394, 0.0134], ["Ga", 0.2282, 0.5106, 0.0031], ["Ga", 0.5275, 0.2179, 0.0053], ["Ga", 0.7658, 0.0076, 0.0028], ["Ga", 0.5024, 0.753, 0.0], ["Ga", 0.788, 0.4539, 0.9934], ["O", 0.5533, 0.8654, 0.8359], ["O", 0.6516, 0.1207, 0.9825], ["Pr", 0.3887, 0.8259, 0.8878], ["O", 0.944, 0.525, 0.6432], ["Pr", 0.6194, 0.6169, 0.527], ["Pr", 0.1545, 0.106, 0.8841], ["O", 0.0262, 0.6101, 0.9074], ["O", 0.9095, 0.8403, 0.9868], ["O", 0.2616, 0.17, 0.6906], ["O", 0.381, 0.4231, 0.5586], ["Si", 0.149, 0.6628, 0.4929], ["Si", 0.5485, 0.737, 0.8096], ["O", 0.3225, 0.5938, 0.6945], ["Pr", 0.75, 0.1931, 0.9219], ["Si", 0.3125, 0.2981, 0.8039], ["O", 0.2218, 0.1813, 0.8137], ["Pr", 0.3254, 0.5769, 0.7693], ["Si", 0.4189, 0.1632, 0.9201], ["O", 0.7689, 0.0768, 0.8557], ["Pr", 0.8763, 0.7503, 0.6661], ["O", 0.3155, 0.4282, 0.8301], ["Si", 0.8553, 0.3743, 0.5011], ["Si", 0.8387, 0.224, 0.5777], ["O", 0.8061, 0.4946, 0.7666], ["Si", 0.5869, 0.144, 0.7252], ["Si", 0.1575, 0.6033, 0.9305], ["O", 0.0976, 0.534, 0.7407], ["O", 0.5497, 0.4793, 0.4804], ["O", 0.6428, 0.0648, 0.6873], ["Pr", 0.3987, 0.8966, 0.5233], ["Pr", 0.9889, 0.5647, 0.5703], ["O", 0.7074, 0.6796, 0.7146], ["O", 0.1355, 0.2838, 0.6215], ["O", 0.9806, 0.2254, 0.8939], ["O", 0.8662, 0.3022, 0.6202], ["O", 0.5991, 0.1231, 0.4488], ["O", 0.6925, 0.219, 0.5674], ["Si", 0.8867, 0.071, 0.8255], ["Pr", 0.0302, 0.3407, 0.7641], ["O", 0.1336, 0.6524, 0.9791], ["O", 0.4878, 0.7367, 0.6471], ["O", 0.998, 0.7519, 0.8386], ["Pr", 0.632, 0.3978, 0.7935], ["O", 0.2182, 0.8932, 0.8392], ["Si", 0.7761, 0.6369, 0.7577], ["O", 0.1314, 0.9566, 0.6204], ["O", 0.4611, 0.1002, 0.5437], ["O", 0.9677, 0.3365, 0.6914], ["O", 0.124, 0.1668, 0.9697], ["O", 0.5346, 0.1074, 0.894], ["O", 0.2223, 0.4724, 0.9455], ["O", 0.913, 0.7041, 0.7523], ["O", 0.6085, 0.467, 0.8707], ["O", 0.9602, 0.4014, 0.4678], ["O", 0.9542, 0.7484, 0.5998], ["Si", 0.1411, 0.1033, 0.4966], ["Si", 0.0945, 0.8468, 0.8154], ["Pr", 0.6098, 0.0577, 0.6079], ["O", 0.0079, 0.0347, 0.4851], ["Si", 0.9476, 0.3187, 0.8569], ["O", 0.3698, 0.3648, 0.6524], ["Si", 0.3859, 0.2268, 0.6705], ["O", 0.3379, 0.8997, 0.7019], ["Pr", 0.2588, 0.7796, 0.6535], ["O", 0.8792, 0.323, 0.9736], ["O", 0.4287, 0.1399, 0.632], ["O", 0.0665, 0.9228, 0.7704], ["O", 0.1581, 0.2291, 0.5201], ["O", 0.816, 0.3767, 0.8733], ["O", 0.0851, 0.7326, 0.6972], ["Pr", 0.3977, 0.4642, 0.892], ["O", 0.4734, 0.7584, 0.7668], ["O", 0.1978, 0.5504, 0.5232], ["Si", 0.5999, 0.7667, 0.6143], ["O", 0.2192, 0.574, 0.6021], ["O", 0.9139, 0.2203, 0.8173], ["O", 0.1078, 0.6151, 0.4479], ["O", 0.6669, 0.6421, 0.6006], ["O", 0.4609, 0.6507, 0.8389], ["Pr", 0.0375, 0.1298, 0.6553], ["O", 0.8993, 0.8204, 0.9068], ["Si", 0.0603, 0.6771, 0.7437], ["O", 0.0423, 0.1233, 0.7348], ["Si", 0.9353, 0.7001, 0.8805], ["O", 0.3986, 0.6694, 0.5512], ["O", 0.6873, 0.6863, 0.7967], ["O", 0.3286, 0.244, 0.8911], ["Si", 0.8694, 0.4016, 0.6595], ["O", 0.8504, 0.0183, 0.779], ["O", 0.9184, 0.9471, 0.7004], ["Pr", 0.018, 0.9163, 0.5621], ["O", 0.8512, 0.0236, 0.9486], ["O", 0.0364, 0.4109, 0.8345], ["O", 0.0036, 0.9948, 0.842], ["O", 0.9109, 0.2899, 0.5393], ["O", 0.2625, 0.6594, 0.9012], ["O", 0.7326, 0.4274, 0.6743], ["Si", 0.7396, 0.4987, 0.8916], ["O", 0.8122, 0.6182, 0.8738], ["Pr", 0.2861, 0.234, 0.5767], ["Si", 0.9474, 0.9085, 0.9438], ["O", 0.6904, 0.8576, 0.6414], ["O", 0.5582, 0.8568, 0.5755], ["O", 0.0438, 0.7255, 0.5213], ["O", 0.2594, 0.758, 0.4824], ["O", 0.3328, 0.0428, 0.9363], ["O", 0.4815, 0.7614, 0.946], ["O", 0.4954, 0.2477, 0.7051], ["O", 0.1798, 0.1213, 0.4463], ["O", 0.4119, 0.9051, 0.4489], ["Pr", 0.5529, 0.8605, 0.7084], ["O", 0.2094, 0.9989, 0.5256], ["O", 0.0932, 0.9392, 0.9389], ["O", 0.8889, 0.0872, 0.5894], ["O", 0.1489, 0.7272, 0.782], ["O", 0.4549, 0.2508, 0.8059], ["O", 0.7255, 0.4961, 0.9416], ["Pr", 0.5354, 0.5099, 0.6786], ["O", 0.2597, 0.3482, 0.7589], ["O", 0.6843, 0.7435, 0.4757], ["O", 0.8098, 0.4978, 0.5253], ["O", 0.5159, 0.4951, 0.7492], ["O", 0.6711, 0.2045, 0.7611], ["O", 0.4993, 0.0426, 0.7509], ["Pr", 0.1752, 0.4555, 0.6672], ["Si", 0.9606, 0.0004, 0.7444], ["Pr", 0.2659, 0.0427, 0.7486], ["O", 0.3809, 0.3292, 0.4502], ["Pr", 0.5394, 0.2653, 0.5061], ["O", 0.471, 0.2666, 0.9528], ["Si", 0.3081, 0.5536, 0.56], ["Pr", 0.5782, 0.0736, 0.8214], ["O", 0.7474, 0.2947, 0.4781]]}, "structure_after_r2scan": {"lattice_angstrom": [[10.9, 0.0, 0.0], [0.0, 10.9, 0.0], [0.0, 0.0, 32.092]], "sites_fractional": [["Ga", 0.0257, 0.029, 0.4268], ["Ga", 0.2612, 0.2478, 0.4198], ["Ga", 0.0049, 0.5065, 0.4271], ["Ga", 0.2909, 0.7973, 0.4274], ["Ga", 0.507, 0.0116, 0.4185], ["Ga", 0.7208, 0.2287, 0.4242], ["Ga", 0.4691, 0.4643, 0.4311], ["Ga", 0.7275, 0.7418, 0.4259], ["P", 0.1238, 0.3769, 0.3841], ["P", 0.3764, 0.1244, 0.3759], ["P", 0.1284, 0.8796, 0.3856], ["P", 0.3781, 0.6278, 0.3892], ["P", 0.6171, 0.3747, 0.3831], ["P", 0.8762, 0.1286, 0.3856], ["P", 0.6303, 0.8772, 0.3806], ["P", 0.8665, 0.623, 0.3858], ["Ga", 0.0008, 0.2532, 0.3404], ["Ga", 0.2466, 0.9982, 0.3385], ["Ga", 0.9989, 0.7499, 0.3426], ["Ga", 0.2513, 0.5049, 0.3422], ["Ga", 0.5019, 0.2526, 0.3378], ["Ga", 0.756, 0.0023, 0.3394], ["Ga", 0.5001, 0.746, 0.3409], ["Ga", 0.7459, 0.4982, 0.3408], ["P", 0.125, 0.125, 0.2972], ["P", 0.375, 0.375, 0.2972], ["P", 0.125, 0.625, 0.2972], ["P", 0.375, 0.875, 0.2972], ["P", 0.625, 0.125, 0.2972], ["P", 0.875, 0.375, 0.2972], ["P", 0.625, 0.625, 0.2972], ["P", 0.875, 0.875, 0.2972], ["Ga", 0.0, 0.0, 0.2547], ["Ga", 0.25, 0.25, 0.2547], ["Ga", 0.0, 0.5, 0.2547], ["Ga", 0.25, 0.75, 0.2547], ["Ga", 0.5, 0.0, 0.2547], ["Ga", 0.75, 0.25, 0.2547], ["Ga", 0.5, 0.5, 0.2547], ["Ga", 0.75, 0.75, 0.2547], ["P", 0.125, 0.375, 0.2123], ["P", 0.375, 0.125, 0.2123], ["P", 0.125, 0.875, 0.2123], ["P", 0.375, 0.625, 0.2123], ["P", 0.625, 0.375, 0.2123], ["P", 0.875, 0.125, 0.2123], ["P", 0.625, 0.875, 0.2123], ["P", 0.875, 0.625, 0.2123], ["Ga", 0.0, 0.25, 0.1698], ["Ga", 0.25, 0.0, 0.1698], ["Ga", 0.0, 0.75, 0.1698], ["Ga", 0.25, 0.5, 0.1698], ["Ga", 0.5, 0.25, 0.1698], ["Ga", 0.75, 0.0, 0.1698], ["Ga", 0.5, 0.75, 0.1698], ["Ga", 0.75, 0.5, 0.1698], ["P", 0.125, 0.125, 0.1274], ["P", 0.375, 0.375, 0.1274], ["P", 0.125, 0.625, 0.1274], ["P", 0.375, 0.875, 0.1274], ["P", 0.625, 0.125, 0.1274], ["P", 0.875, 0.375, 0.1274], ["P", 0.625, 0.625, 0.1274], ["P", 0.875, 0.875, 0.1274], ["Ga", 0.0056, 0.9973, 0.0857], ["Ga", 0.2545, 0.2461, 0.0832], ["Ga", 0.9983, 0.4988, 0.0859], ["Ga", 0.2535, 0.7528, 0.0836], ["Ga", 0.496, 0.9996, 0.0828], ["Ga", 0.7503, 0.2507, 0.0848], ["Ga", 0.5015, 0.4986, 0.0835], ["Ga", 0.749, 0.7457, 0.083], ["P", 0.1204, 0.3754, 0.0431], ["P", 0.3631, 0.1126, 0.0384], ["P", 0.1385, 0.8883, 0.0409], ["P", 0.3743, 0.6228, 0.0383], ["P", 0.6271, 0.3748, 0.0405], ["P", 0.8821, 0.1242, 0.0461], ["P", 0.6286, 0.8747, 0.0388], ["P", 0.8694, 0.6091, 0.0406], ["Ga", 0.994, 0.2512, 0.0001], ["Ga", 0.1963, 0.0324, 0.9803], ["Ga", 0.004, 0.7496, 0.0126], ["Ga", 0.2163, 0.5179, 0.0012], ["Ga", 0.5178, 0.2209, 0.0051], ["Ga", 0.7578, 0.0143, 0.0008], ["Ga", 0.4894, 0.7636, 0.998], ["Ga", 0.7742, 0.4605, 0.9928], ["O", 0.5192, 0.8774, 0.8326], ["O", 0.6418, 0.1266, 0.9816], ["Pr", 0.3605, 0.838, 0.8848], ["O", 0.9089, 0.5362, 0.6378], ["Pr", 0.593, 0.6249, 0.5288], ["Pr", 0.1242, 0.1288, 0.8876], ["O", 0.0067, 0.6214, 0.9061], ["O", 0.8979, 0.8531, 0.9856], ["O", 0.2159, 0.1929, 0.6855], ["O", 0.3543, 0.4561, 0.5612], ["Si", 0.1268, 0.6844, 0.4907], ["Si", 0.5137, 0.7472, 0.8068], ["O", 0.2889, 0.61, 0.6934], ["Pr", 0.7342, 0.2067, 0.9206], ["Si", 0.2811, 0.3035, 0.8068], ["O", 0.2076, 0.1778, 0.8201], ["Pr", 0.2942, 0.5828, 0.7662], ["Si", 0.3977, 0.182, 0.9201], ["O", 0.7375, 0.1018, 0.8549], ["Pr", 0.8363, 0.7665, 0.6638], ["O", 0.2743, 0.4409, 0.8277], ["Si", 0.8388, 0.3906, 0.5029], ["Si", 0.8171, 0.2313, 0.5762], ["O", 0.768, 0.5008, 0.7616], ["Si", 0.5452, 0.1577, 0.7263], ["Si", 0.1371, 0.6133, 0.9296], ["O", 0.0699, 0.5359, 0.7364], ["O", 0.5346, 0.4805, 0.4828], ["O", 0.5988, 0.0816, 0.6871], ["Pr", 0.3728, 0.9153, 0.5235], ["Pr", 0.9617, 0.5877, 0.5672], ["O", 0.6694, 0.6922, 0.7116], ["O", 0.1083, 0.3034, 0.6164], ["O", 0.9619, 0.264, 0.8931], ["O", 0.8353, 0.303, 0.6202], ["O", 0.6, 0.1259, 0.448], ["O", 0.6722, 0.2231, 0.5644], ["Si", 0.8601, 0.0922, 0.8268], ["Pr", 0.9881, 0.3516, 0.7603], ["O", 0.1179, 0.6607, 0.9785], ["O", 0.4424, 0.7658, 0.6461], ["O", 0.9739, 0.7615, 0.8357], ["Pr", 0.5984, 0.4131, 0.7938], ["O", 0.1948, 0.8856, 0.8364], ["Si", 0.7386, 0.6438, 0.7541], ["O", 0.0979, 0.9643, 0.621], ["O", 0.4353, 0.1208, 0.5427], ["O", 0.935, 0.3541, 0.6883], ["O", 0.1086, 0.1718, 0.9688], ["O", 0.5147, 0.1333, 0.8933], ["O", 0.202, 0.4816, 0.9437], ["O", 0.8792, 0.7054, 0.7486], ["O", 0.5789, 0.4895, 0.8712], ["O", 0.9497, 0.4412, 0.4753], ["O", 0.9061, 0.767, 0.5955], ["Si", 0.1247, 0.1146, 0.4964], ["Si", 0.0791, 0.839, 0.8103], ["Pr", 0.5759, 0.078, 0.6092], ["O", 0.991, 0.0483, 0.4841], ["Si", 0.9183, 0.3442, 0.8539], ["O", 0.3392, 0.387, 0.6523], ["Si", 0.3461, 0.2467, 0.6689], ["O", 0.2972, 0.9259, 0.7032], ["Pr", 0.2193, 0.803, 0.6547], ["O", 0.8641, 0.3289, 0.9742], ["O", 0.3936, 0.1639, 0.6298], ["O", 0.0424, 0.9392, 0.7727], ["O", 0.1448, 0.2465, 0.5151], ["O", 0.7804, 0.3893, 0.8701], ["O", 0.0445, 0.73, 0.6915], ["Pr", 0.3682, 0.4808, 0.8883], ["O", 0.4375, 0.763, 0.7639], ["O", 0.1729, 0.5747, 0.5226], ["Si", 0.5585, 0.7894, 0.6144], ["O", 0.1848, 0.6055, 0.601], ["O", 0.8854, 0.2405, 0.8161], ["O", 0.1011, 0.6319, 0.4448], ["O", 0.6174, 0.659, 0.6026], ["O", 0.4268, 0.6614, 0.8365], ["Pr", 0.0136, 0.1489, 0.6529], ["O", 0.8837, 0.8309, 0.9054], ["Si", 0.0242, 0.6765, 0.7382], ["O", 0.0088, 0.135, 0.7332], ["Si", 0.9151, 0.7101, 0.8787], ["O", 0.3707, 0.6982, 0.5509], ["O", 0.6529, 0.6936, 0.794], ["O", 0.3048, 0.2671, 0.8936], ["Si", 0.8345, 0.4145, 0.6558], ["O", 0.8259, 0.0322, 0.7809], ["O", 0.8874, 0.9497, 0.7026], ["Pr", 0.9901, 0.9313, 0.5606], ["O", 0.8438, 0.038, 0.9466], ["O", 0.995, 0.4408, 0.8287], ["O", 0.9734, 0.0293, 0.8486], ["O", 0.8933, 0.3014, 0.5398], ["O", 0.2425, 0.6692, 0.9005], ["O", 0.6962, 0.441, 0.6686], ["Si", 0.7128, 0.5124, 0.891], ["O", 0.7894, 0.6307, 0.8739], ["Pr", 0.2674, 0.265, 0.5734], ["Si", 0.9348, 0.919, 0.9418], ["O", 0.6508, 0.8765, 0.6424], ["O", 0.5269, 0.8831, 0.5757], ["O", 0.0155, 0.7462, 0.5164], ["O", 0.2366, 0.7819, 0.4818], ["O", 0.3143, 0.0558, 0.9335], ["O", 0.4557, 0.7805, 0.9455], ["O", 0.4436, 0.2533, 0.7076], ["O", 0.174, 0.1178, 0.4465], ["O", 0.4087, 0.9095, 0.4499], ["Pr", 0.5075, 0.8792, 0.7079], ["O", 0.184, 0.0137, 0.5285], ["O", 0.0818, 0.9462, 0.9377], ["O", 0.8697, 0.0957, 0.5874], ["O", 0.1169, 0.7301, 0.7749], ["O", 0.428, 0.2705, 0.8091], ["O", 0.7079, 0.5003, 0.9412], ["Pr", 0.5006, 0.5341, 0.6763], ["O", 0.2181, 0.3285, 0.7607], ["O", 0.6756, 0.7421, 0.4772], ["O", 0.7792, 0.5046, 0.5292], ["O", 0.4825, 0.5026, 0.7468], ["O", 0.633, 0.2201, 0.7609], ["O", 0.4644, 0.0542, 0.7534], ["Pr", 0.1383, 0.4761, 0.663], ["Si", 0.9325, 0.0097, 0.7453], ["Pr", 0.23, 0.0804, 0.7482], ["O", 0.3772, 0.3286, 0.4497], ["Pr", 0.5374, 0.2633, 0.503], ["O", 0.4508, 0.2761, 0.9556], ["Si", 0.2791, 0.5838, 0.5604], ["Pr", 0.5486, 0.0895, 0.8218], ["O", 0.7442, 0.3075, 0.4755]]}, "definitions": "The barrier for holes is the channel's valence edge less the insulator's, and that for electrons is the insulator's conduction edge less the channel's. By our own rule, the glass's valence edge passes over one filled level for every 20 anions, which in oxides usually puts it 0.2 to 0.7 eV under the highest, and with nitrogen can put it further. Its conduction edge passes over up to as many empty levels that are spread over fewer than ten atoms.", "run_times": ["r²SCAN and HSE06 on the channel's crystal in our DFT code (8 atoms): 15 s on 16 vCPUs (AMD EPYC).", "melt, quench and vibrations of the glass with PET-MAD, 6 runs (99 atoms): 2,233 to 3,428 s each on 4 vCPUs (AMD EPYC).", "r²SCAN relaxation of the glass in our DFT code, 6 runs (99 atoms): 174 to 683 s each on 16 vCPUs (AMD EPYC, Intel Xeon).", "levels of the glass in our DFT code, once with HSE06 and twice with dielectric-dependent PBE0, 6 runs (99 atoms): 172 to 386 s each on 16 vCPUs (AMD EPYC, Intel Xeon).", "melt and quench of the insulator on the channel with PET-MAD, 10 runs (221 atoms): 524 to 1,483 s each on 16 vCPUs (AMD EPYC, Intel Xeon).", "r²SCAN relaxation of the stack in our DFT code, 10 runs (221 atoms): 180 to 525 s each on 16 vCPUs (AMD EPYC, Intel Xeon)."]}